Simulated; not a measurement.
{"formula": "LuBiO4", "space_group": "P2/c", "property": "band gap", "method": {"name": "HSE06, without phonons or spin–orbit coupling, but for the values that name the coupling", "program": "dft", "known_error": "In our tests on 150 semiconductors to which it gave 1 to 4 eV, HSE06 missed the measured gap by 0.3 eV on average, and was up to about 1 eV too narrow in ionic ones."}, "notes": ["The change that spin–orbit coupling makes to the gap is from HSE06 made self-consistent with it.", "Coordinates of k are in the reciprocal axes of the conventional cell.", "The remaining notes are on the crystal's structure and ground state.", "The ground state's two gaps alone don't show whether spin–orbit coupling has inverted the bands."], "values": {"band_gap_eV": 2.01, "gap_type": "indirect", "valence_top_at": "zone-boundary point k = (0, 0.5, 0)", "conduction_bottom_at": "Γ", "least_direct_gap_eV": 2.06, "least_direct_gap_at": "Γ", "band_gap_with_spin_orbit_eV": 2.05, "least_direct_gap_with_spin_orbit_eV": 2.1}, "structure": {"cell": {"a": 5.184, "b": 5.416, "c": 5.404, "beta": 92.51}, "sites": [["Lu", "2e", 0, 0.2408, 0.25], ["Bi", "2f", 0.5, 0.7309, 0.25], ["O", "4g", 0.2423, 0.0505, 0.5581], ["O", "4g", 0.2464, 0.4541, -0.0332]], "relaxed_in": "r²SCAN", "starting_structure": "a calculated one, made by putting other elements into a structure from the Materials Project or the Crystallography Open Database and relaxing it with the learned potential PET-OMat"}, "ground_state": {"method": "r²SCAN", "program": "dft", "energy_above_hull_meV_per_atom": 0, "band_gap_eV": 0.97, "band_gap_with_spin_orbit_eV": 0.94, "magnetic_order": "none"}, "run_times": {"this_property": ["HSE06 single point with band energies, 2 runs (12 atoms): 73 s (112 k-points, bands at 1 k-point) and 75 s (90 k-points, bands at 2 k-points) on 16 vCPUs (AMD EPYC).", "HSE06+SOC single point with band energies (12 atoms, 90 k-points, bands at 2 k-points): 5.1 min on 32 vCPUs (AMD EPYC).", "Together these used 3.4 vCPU-hours."]}}